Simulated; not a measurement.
{"formula": "Y3Sc3IrGe2", "space_group": "Amm2", "property": "Mössbauer parameters", "of": {"nucleus": "193Ir"}, "method": {"name": "r²SCAN", "program": "dft", "known_error": "These runs use the DFT code's usual PAW data, as the ground state did."}, "notes": ["The hyperfine field rests on the calculated magnetic order, leaves out its orbital and dipolar parts, which can be as large, and isn't given as a value. It has hardly been tested at this nucleus, and may be several times off.", "Spin–orbit coupling is left out, which can move the gradients at and beside Ir. In our tests it moved some heavy elements' by next to nothing, and Bi's in Bi₂Se₃ by over half.", "The gradients are those of the magnetic state, whose order, uneven filling of the orbitals or slight distortion can give a site a gradient or an asymmetry that the structure's symmetry forbids."], "caution": "The crystal's structure or ground state is in some doubt; see the notes after the results.", "values": {"sites": {"Ir": {"isomer_shift_mm_per_s": 2.3, "quadrupole_splitting_mm_per_s": 1.12, "Vzz_1e21_V_per_m2": 7.15, "asymmetry": 0.35, "Vzz_axis": "along a", "contact_hyperfine_field_T": null}}}, "structure": {"cell": {"a": 4.192, "b": 13.043, "c": 7.524}, "sites": [["Y", "2a", 0, 0, 0], ["Y", "4d", 0, 0.2059, 0.3819], ["Sc", "2b", 0.5, 0, 0.3544], ["Sc", "4e", 0.5, 0.1222, 0.7039], ["Ir", "2a", 0, 0, 0.6028], ["Ge", "4e", 0.5, 0.1648, 0.087]], "relaxed_in": "r²SCAN", "starting_structure": "a guess, made by putting other elements into another crystal's structure, and relaxing or resizing it with learned potentials"}, "ground_state": {"method": "r²SCAN", "program": "dft", "energy_above_hull_meV_per_atom": 0, "magnetic_order": "antiferromagnetic"}, "notes_on_the_results": {"notes": ["The parameters are for atoms at rest. Velocities are for the γ ray of 73 keV. The splitting has the sign of eQVzz, for the ground level's tabulated quadrupole moment Q of +751 mb (Stone, IAEA, INDC(NDS)-0833, 2021).", "At Ir the calculation gives a contact hyperfine field of zero.", "By Löwdin's projections in the DFT code, Ir's d orbitals hold 8.05 electrons, and dxy + dx²−y² − (dxz + dyz)/2 − dz² is +0.01, with z along the axis of Vzz. These counts move charge from anions to cations, so they compare only between sites with like neighbours, and to about 0.03 electron. A positive imbalance makes Vzz more positive, but uneven p orbitals, which aren't counted, often outweigh it.", "The isomer shift is against Ir metal, from the density at the nucleus by a straight line that is fitted to the measured shifts of 7 sites. So few sites make the known error itself unsure, and five of them are complex ions, which we calculated in salts of our own choice.", "The remaining notes are on the crystal's structure and ground state.", "The crystal's relaxation began in space group P-62m with 9 atoms in the primitive cell, and didn't keep that symmetry.", "Only some starts reach its moments, and DFT often gives such a metal moments that the real one lacks, so this one's may not be real."]}, "run_times": {"this_property": ["r²SCAN single point with electric field gradients (18 atoms, 448 k-points, spin-polarised): 6.3 min on 16 vCPUs (Intel Xeon).", "r²SCAN single point with electric field gradients on a coarser k-mesh as a check (18 atoms, 216 k-points, spin-polarised): 1.7 min on 16 vCPUs (Intel Xeon).", "r²SCAN single point (18 atoms, 288 k-points, spin-polarised): 2.5 min on 16 vCPUs (AMD EPYC).", "Together these used 2.8 vCPU-hours."]}}